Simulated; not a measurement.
{"formula": "Hf2CoSi2", "space_group": "C2/m", "property": "electric field gradients and quadrupole couplings", "method": {"name": "r²SCAN", "program": "dft", "known_error": "In our tests on 74 crystals, none a known magnet or with a U, 83 quadrupole couplings lay typically 10% from the measured ones, but small ones can be far off, and in four salts with nearly degenerate d orbitals Fe's Mössbauer splittings were mostly 1.6 to 3 times too large."}, "notes": ["The gradients are for atoms at rest. Vzz is the tensor's principal value of largest size. A coupling is the size of eQVzz/h, for the isotope's tabulated quadrupole moment Q (Stone, IAEA, INDC(NDS)-0833, 2021). A site's number counts its element's sites in the structure's order.", "Spin–orbit coupling is left out, which can move the gradients at and beside Hf. In our tests it moved some heavy elements' by next to nothing, and Bi's in Bi₂Se₃ by over half.", "The gradients are those of the magnetic state, whose order, uneven filling of the orbitals or slight distortion can give a site a gradient or an asymmetry that the structure's symmetry forbids. Where it makes a site's atoms differ, the largest is given. An NQR line leaves out the hyperfine field of that order, which would split it.", "The remaining notes are on the crystal's structure and ground state.", "r²SCAN can give a metal moments that are too large, or that the real one lacks, and can choose the wrong order."], "caution": "Some of these results are doubtful; see the notes after them.", "values": {"sites": {"Hf1": {"Vzz_1e21_V_per_m2": 6.72, "asymmetry": 0.21, "isotope": "177Hf", "quadrupole_coupling_size_MHz": 548, "highest_NQR_line_MHz": 117}, "Hf2": {"Vzz_1e21_V_per_m2": 11.1, "asymmetry": 0.69, "isotope": "177Hf", "quadrupole_coupling_size_MHz": 907, "highest_NQR_line_MHz": 184}, "Co": {"Vzz_1e21_V_per_m2": 4.57, "asymmetry": 0.54, "Vzz_axis": "at 89° to its shortest bond (to Si)", "isotope": "59Co", "quadrupole_coupling_size_MHz": 46.4, "highest_NQR_line_MHz": 9.65}, "Si1": {"Vzz_1e21_V_per_m2": 2.4, "asymmetry": 0.84}, "Si2": {"Vzz_1e21_V_per_m2": 2.33, "asymmetry": 0.36}}}, "structure": {"cell": {"a": 9.708, "b": 3.882, "c": 9.315, "beta": 118.5}, "sites": [["Hf", "4i", 0.0025, 0, 0.1756], ["Hf", "4i", 0.1868, 0, 0.5998], ["Co", "4i", 0.275, 0, 0.1277], ["Si", "4i", 0.3558, 0, 0.9301], ["Si", "4i", 0.4864, 0, 0.6235]], "relaxed_in": "r²SCAN", "starting_structure": "a calculated one, made by putting other elements into a structure from the Materials Project or the Crystallography Open Database and relaxing it with the learned potential PET-OMat"}, "ground_state": {"method": "r²SCAN", "program": "dft", "energy_above_hull_meV_per_atom": 0, "magnetic_order": "antiferromagnetic"}, "notes_on_the_results": {"notes": ["By Löwdin's projections, Co's d orbitals hold 7.97 electrons, and dxy + dx²−y² − (dxz + dyz)/2 − dz² is +0.09, with z along the axis of Vzz. These counts move charge from anions to cations, so they compare only between sites with like neighbours, and to about 0.03 electron. A positive imbalance makes Vzz more positive, but uneven p orbitals, which aren't counted, often outweigh it.", "At Hf1, Hf2, Si1 and Si2, a coarser mesh of k-points may change the gradient by up to a quarter, or by 0.04 × 10²¹ V/m² where it is small.", "Where the asymmetry is near 1, Vzz's sign and axis say little."]}, "run_times": {"this_property": ["r²SCAN single point with electric field gradients, 2 runs (20 atoms, spin-polarised): 77 s (270 k-points) and 2.8 min (600 k-points) on 16 vCPUs (AMD EPYC).", "r²SCAN single point (20 atoms, 320 k-points, spin-polarised): 2.2 min on 16 vCPUs (AMD EPYC).", "Together these used 1.7 vCPU-hours."]}}